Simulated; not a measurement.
{"formula": "AuIBr", "space_group": "P-1", "property": "band gap", "method": {"name": "HSE06, without phonons or spin–orbit coupling", "program": "dft", "known_error": "In our tests HSE06 closed several narrow gaps, of up to 0.3 eV, and an optical one of 0.75 eV. A zero can also be false where the real crystal has a lower symmetry."}, "notes": ["The calculation keeps the crystal's symmetry, so it could miss a gap that needs orbitals or charges to order, or atoms to pair."], "caution": "The crystal's structure or ground state is in some doubt; see the notes after the results.", "values": {"band_gap_eV": 0.0, "band_gap_with_spin_orbit_eV": null}, "structure": {"cell": {"a": 4.333, "b": 6.595, "c": 6.879, "alpha": 81.84, "beta": 84.08, "gamma": 76.37}, "sites": [["Au", "2i", 0.256, 0.0058, 0.2475], ["I", "2i", 0.2731, 0.2793, 0.9253], ["Br", "2i", 0.2209, 0.7493, 0.5635]], "relaxed_in": "r²SCAN+rVV10", "starting_structure": "a guess, made by putting other elements into another crystal's structure, and relaxing or resizing it with learned potentials"}, "ground_state": {"method": "r²SCAN+rVV10", "program": "dft", "energy_above_hull_meV_per_atom": 30, "band_gap_eV": 0.0, "band_gap_with_spin_orbit_eV": 0.0, "magnetic_order": "none"}, "notes_on_the_results": {"notes": ["HSE06 with spin–orbit coupling wasn't run, since so plain a metal would have no gap with it either.", "The remaining notes are on the crystal's structure and ground state.", "In our runs, under 1% of the halogen-rich crystals that began from a measured structure were metals without moments. So the real crystal may distort, split its valences or take moments, and have a gap, though HSE06 seldom opened one in such a metal's own structure."]}, "run_times": {"this_property": ["HSE06 single point with band energies (6 atoms, 84 k-points, bands at 16 k-points): 15 s on 16 vCPUs (AMD EPYC)."]}}